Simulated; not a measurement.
{"property": "hyperfine couplings of a paramagnetic defect, as ESR and ENDOR would see them", "host": "diamond", "formula": "C", "defect": "a vacancy of C next to a vacancy of C", "symbol": "v_C–v_C", "charge": 1, "spin_S": "1/2", "method": "Every coupling is calculated by DFT, and not measured, in the plane-wave PAW program VASP 6.6.1 (a patched build), with the tensors as in Szász, Hornos, Marsman and Gali (Phys. Rev. B 88, 075202). Each is under its method's name: the screened hybrid HSE06; DD-PBE0, an unscreened hybrid with a share of 1/ε∞ = 0.173 of exact exchange (with ε∞ from r²SCAN in our DFT code); the meta-GGA r²SCAN; or the GGA PBEsol. With less exact exchange a trapped carrier tends to spread further. The cell has 216 sites, on r²SCAN's lattice from our DFT code, with the Γ point alone, a cutoff of 400 eV and the PAW files C. The starting structure and the spin came from an earlier search over sites, shapes and spins, in r²SCAN and HSE06 in our DFT code. HSE06 relaxed it at that spin, aiming at forces under 0.05 eV/Å. Each method was then made self-consistent at that one structure and spin, from HSE06's orbitals. The contact term includes VASP's perturbative term for the core's polarisation at C, which VASP finds with a GGA's potential in every method. The calculation is scalar-relativistic, with no spin–orbit coupling, and so has no g shift and no orbital term. It has no vibrations either. Nuclear spins, moments and abundances are from EasySpin's table, after Stone (IAEA INDC(NDS)-0658 and 0650).", "lab_check": "For nuclei other than transition-metal guests' own, the method passed its check against 73 measured couplings of 45 centres: HSE06's median error in a coupling's size was 7%, with 65 within 30%. DD-PBE0's was 7%, r²SCAN's 10% and PBEsol's 19%. HSE06's median error in 16 measured quadrupole couplings' sizes was 8%, and 58 of 71 centres had the point group of their source's model. Signs weren't checked, and many of the measured values were read from abstracts or from others' tables. Another 8 measured centres have no finished calculation.", "known_error": "In tests in HSE06 on a few centres, the largest coupling of the atom with the most spin changed by up to 7% in a cell twice as large (5 centres, in SiC, AlN, Si₃N₄ and HfO₂), by up to 3% with a higher cutoff and finer grids (9 centres), and by under 1% when relaxed further (10). In the first two of those tests, weaker couplings changed by up to 11% and 6%. All of those were at the Γ point. For five more centres in smaller cells of InGaZnO₄, In₂O₃ and ZnO, three of them at a mean-value point, the higher cutoff and finer grids changed none by over 4%. In narrower gaps the spin reaches further, and the errors are larger: for Se⁺ in Si, in PBEsol, 512 sites on a mesh changed the nearest Si's coupling by about 20%, and a weaker one by over a factor of two. Each PAW file was tested on a few small radicals or free ions, against all-electron X2C in PySCF in the same functional, with the coupling's operator by our own code. Each isotope below has VASP's error in a for the worst test with s-like spin, and for the worst with pure p or d spin, whose a comes from polarisation alone, where there was such a test. Those errors are percentages of the all-electron HSE06 value, and a positive one lies on the side away from zero. With p or d spin, much of r²SCAN's and PBEsol's difference from HSE06 in a is this error in the core's treatment, so b and the atoms' spins compare the functionals more fairly. The field gradients weren't tested in that way. Quadrupole couplings of B, Zn, Ga, Ge and In may be somewhat off. Searching 61 defects again, with three times the random moves, found a lower state at 7 of their 183 stable charges (4%).", "definitions": "Couplings are for H = S·A·I, with the state's whole spin S, and include the sign of the isotope's magnetic moment. The isotropic part a is the contact term. The axial part b is half of the dipolar principal value of largest size, so an axial tensor has a + 2b along its axis and a − b across it. At g = 2, 28.0 MHz splits a line by 1 mT. Vzz is the electric field gradient's principal value of largest size, and η is |Vxx − Vyy|/|Vzz|. In the methods other than HSE06, b and Vzz are from the principal values whose axes lie nearest to HSE06's. An atom's spin is the net spin, in electrons, of all the space that is nearer to it than to any other atom, so a vacancy's is shared among its neighbours. The parts by angular momentum are those within its PAW sphere, which misses much of a diffuse orbital and can take in some of a neighbour's. Places are in Å from the defect's middle. They and the axes are in the Cartesian frame of the primitive cell below. A small v is a vacancy.", "notes": ["In HSE06 the opposed spins add to -0.69, with up to -0.34 on one atom. If that is a further unpaired electron, and not just polarisation, one determinant isn't a pure spin state, and these couplings lack the projection on to one, which can change them by a third or more."], "structure_in_HSE06": {"in_words": "A 4-fold site of C is empty. A 4-fold site of C is empty. The two empty sites are 1.54 Å apart.", "atoms_as_element_x_y_z_spin": ["C -0.46 1.39 -1.39 -0.34", "C 0.47 -1.40 1.40 -0.24", "C -1.39 0.49 1.42 0.28", "C -1.39 -1.42 -0.49 0.28", "C 1.39 1.43 0.50 0.44", "C 1.39 -0.50 -1.43 0.44"]}, "spin_on_all_atoms_by_element": {"HSE06": {"C": 1.0}, "DD-PBE0": {"C": 1.0}, "r²SCAN": {"C": 1.0}, "PBEsol": {"C": 1.0}}, "isotopes": {"¹³C": {"I": "1/2", "γ/2π_MHz/T": 10.708, "natural_abundance_percent": 1.07, "tests_on_radicals": {"with s-like spin": {"all_electron_a_in_HSE06_MHz": 288, "VASP's_error_percent": {"HSE06": 1, "r²SCAN": 9, "PBEsol": 5}}, "with pure p spin": {"all_electron_a_in_HSE06_MHz": 83.2, "VASP's_error_percent": {"HSE06": 5, "r²SCAN": 40, "PBEsol": 19}}, "VASP's_error_in_b_in_HSE06_percent": 3}}}, "about_the_shells": "No symmetry was imposed on the runs. The approximate point group has those of the crystal's operations that keep the nearby atoms within 0.07 Å (0.2 Å in a flexible network, if its bonds match), and the main spins and their couplings within 15%, in HSE06 or on a mesh if one was run. Spins and tensors are averaged over it, since the supercell and its k-point often have less symmetry than the defect. Where they split like nuclei by more than that, the group found is too low. A shell is the nuclei of one element that lie about as far from the defect's middle and whose principal values match within about 5% of the largest, by symmetry or by chance. Its values are their mean, and its place, neighbours and axis are those of one of them. Only the defect's own atoms, those with the most spin and the most strongly coupled are given, and none that lies nearly as close to the defect's image in the next cell. The values are for one frozen structure, whose spin can be gathered on fewer atoms than ESR finds. A real centre that hops or tunnels between like distortions shows their average, and one on another of the host's sites may differ.", "approximate_point_group": "Cs", "shells": [{"nucleus": "¹³C", "count": 2, "role": "the one with the most spin in HSE06", "place_Å": "1.39 1.43 0.50", "neighbours": "3 C at 1.49 to 1.51 Å", "spin_on_each_atom": {"HSE06": 0.437, "DD-PBE0": 0.375, "r²SCAN": 0.42, "PBEsol": 0.248}, "spin_in_its_sphere_in_HSE06": {"s": 0.03, "p": 0.249}, "isotropic_a_MHz": {"HSE06": 157, "DD-PBE0": 135, "r²SCAN": 183, "PBEsol": 92.9}, "core's_part_of_a_in_HSE06_MHz": -51.0, "axial_b_MHz": {"HSE06": 44.9, "DD-PBE0": 39.0, "r²SCAN": 45.0, "PBEsol": 26.0}, "principal_values_in_HSE06_MHz": [246, 112, 111], "axis_of_b_in_HSE06": "0.59 0.57 0.58"}, {"nucleus": "¹³C", "count": 1, "place_Å": "-0.46 1.39 -1.39", "from_the_nearest_atom_with_the_most_spin_Å": 2.64, "neighbours": "3 C at 1.49 to 1.51 Å", "spin_on_each_atom": {"HSE06": -0.339, "DD-PBE0": -0.266, "r²SCAN": -0.344, "PBEsol": -0.085}, "spin_in_its_sphere_in_HSE06": {"s": -0.021, "p": -0.194}, "isotropic_a_MHz": {"HSE06": -101, "DD-PBE0": -76.5, "r²SCAN": -128, "PBEsol": -22.7}, "core's_part_of_a_in_HSE06_MHz": 40.0, "axial_b_MHz": {"HSE06": -33.9, "DD-PBE0": -26.9, "r²SCAN": -35.7, "PBEsol": -8.77}, "principal_values_in_HSE06_MHz": [-169, -67.6, -67.1], "axis_of_b_in_HSE06": "0.58 -0.58 0.58"}, {"nucleus": "¹³C", "count": 2, "place_Å": "-1.39 -1.42 -0.49", "from_the_nearest_atom_with_the_most_spin_Å": 3.07, "neighbours": "3 C at 1.49 to 1.50 Å", "spin_on_each_atom": {"HSE06": 0.275, "DD-PBE0": 0.276, "r²SCAN": 0.361, "PBEsol": 0.216}, "spin_in_its_sphere_in_HSE06": {"s": 0.019, "p": 0.156}, "isotropic_a_MHz": {"HSE06": 98.4, "DD-PBE0": 99.3, "r²SCAN": 158, "PBEsol": 81.3}, "core's_part_of_a_in_HSE06_MHz": -31.9, "axial_b_MHz": {"HSE06": 28.2, "DD-PBE0": 28.7, "r²SCAN": 38.8, "PBEsol": 22.7}, "principal_values_in_HSE06_MHz": [155, 70.7, 69.6], "axis_of_b_in_HSE06": "0.60 0.56 0.57"}, {"nucleus": "¹³C", "count": 1, "place_Å": "0.47 -1.40 1.40", "from_the_nearest_atom_with_the_most_spin_Å": 3.1, "neighbours": "3 C at 1.49 to 1.51 Å", "spin_on_each_atom": {"HSE06": -0.242, "DD-PBE0": -0.207, "r²SCAN": -0.313, "PBEsol": -0.075}, "spin_in_its_sphere_in_HSE06": {"s": -0.014, "p": -0.139}, "isotropic_a_MHz": {"HSE06": -65.5, "DD-PBE0": -54.6, "r²SCAN": -111, "PBEsol": -18.5}, "core's_part_of_a_in_HSE06_MHz": 28.8, "axial_b_MHz": {"HSE06": -24.3, "DD-PBE0": -21.1, "r²SCAN": -32.8, "PBEsol": -7.78}, "principal_values_in_HSE06_MHz": [-114, -41.8, -40.7], "axis_of_b_in_HSE06": "0.59 -0.57 0.57"}, {"nucleus": "¹³C", "count": 2, "place_Å": "1.34 3.13 2.23", "from_the_nearest_atom_with_the_most_spin_Å": 2.43, "neighbours": "4 C at 1.54 to 1.56 Å", "spin_on_each_atom": {"HSE06": 0.025, "DD-PBE0": 0.022, "r²SCAN": 0.023, "PBEsol": 0.017}, "spin_in_its_sphere_in_HSE06": {"s": 0.003, "p": 0.015}, "isotropic_a_MHz": {"HSE06": 22.3, "DD-PBE0": 19.4, "r²SCAN": 23.1, "PBEsol": 14.0}, "core's_part_of_a_in_HSE06_MHz": -2.9, "axial_b_MHz": {"HSE06": 3.16, "DD-PBE0": 2.8, "r²SCAN": 3.0, "PBEsol": 2.13}, "principal_values_in_HSE06_MHz": [28.6, 19.3, 19.0], "axis_of_b_in_HSE06": "0.55 0.60 0.58"}, {"nucleus": "¹³C", "count": 2, "place_Å": "3.12 3.13 0.45", "from_the_nearest_atom_with_the_most_spin_Å": 2.43, "neighbours": "4 C at 1.54 to 1.56 Å", "spin_on_each_atom": {"HSE06": 0.024, "DD-PBE0": 0.021, "r²SCAN": 0.023, "PBEsol": 0.015}, "spin_in_its_sphere_in_HSE06": {"s": 0.003, "p": 0.015}, "isotropic_a_MHz": {"HSE06": 21.9, "DD-PBE0": 18.7, "r²SCAN": 22.9, "PBEsol": 12.7}, "core's_part_of_a_in_HSE06_MHz": -2.89, "axial_b_MHz": {"HSE06": 3.05, "DD-PBE0": 2.66, "r²SCAN": 2.92, "PBEsol": 1.9}, "principal_values_in_HSE06_MHz": [28.0, 18.9, 18.7], "axis_of_b_in_HSE06": "0.60 0.58 0.55"}, {"nucleus": "¹³C", "count": 2, "place_Å": "3.11 -2.23 -1.34", "from_the_nearest_atom_with_the_most_spin_Å": 2.44, "neighbours": "4 C at 1.54 to 1.57 Å", "spin_on_each_atom": {"HSE06": 0.023, "DD-PBE0": 0.019, "r²SCAN": 0.022, "PBEsol": 0.013}, "spin_in_its_sphere_in_HSE06": {"s": 0.003, "p": 0.014}, "isotropic_a_MHz": {"HSE06": 20.7, "DD-PBE0": 17.6, "r²SCAN": 21.5, "PBEsol": 12.0}, "core's_part_of_a_in_HSE06_MHz": -2.63, "axial_b_MHz": {"HSE06": 2.91, "DD-PBE0": 2.5, "r²SCAN": 2.8, "PBEsol": 1.69}, "principal_values_in_HSE06_MHz": [26.5, 17.8, 17.7], "axis_of_b_in_HSE06": "0.63 -0.61 -0.48"}, {"nucleus": "¹³C", "count": 1, "place_Å": "-0.44 3.12 -3.12", "from_the_nearest_atom_with_the_most_spin_Å": 4.4, "neighbours": "4 C at 1.54 to 1.56 Å", "spin_on_each_atom": {"HSE06": -0.022, "DD-PBE0": -0.018, "r²SCAN": -0.023, "PBEsol": -0.007}, "spin_in_its_sphere_in_HSE06": {"s": -0.003, "p": -0.015}, "isotropic_a_MHz": {"HSE06": -16.3, "DD-PBE0": -12.6, "r²SCAN": -18.3, "PBEsol": -4.31}, "core's_part_of_a_in_HSE06_MHz": 2.83, "axial_b_MHz": {"HSE06": -2.69, "DD-PBE0": -2.19, "r²SCAN": -2.82, "PBEsol": -0.83}, "principal_values_in_HSE06_MHz": [-21.6, -13.7, -13.5], "axis_of_b_in_HSE06": "-0.55 0.59 -0.59"}], "agreement_between_methods": {"about": "Each is against HSE06. The overlap is 1 − Σ|s − s′|/Σ(|s| + |s′|) over all atoms, and is 1 where their spins are the same. The counts and the mean are over the shells above that have a principal value of 5 MHz or more in HSE06, and the mean is of the changes' sizes, in the principal value whose axis lies nearest to that of HSE06's largest.", "DD-PBE0": {"overlap_of_the_atoms'_spins": 0.94, "shells_with_the_same_sign_of_a": "8 of 8", "same_strongest_shell": true, "mean_change_in_the_largest_principal_value_percent": 15}, "r²SCAN": {"overlap_of_the_atoms'_spins": 0.92, "shells_with_the_same_sign_of_a": "8 of 8", "same_strongest_shell": true, "mean_change_in_the_largest_principal_value_percent": 19}, "PBEsol": {"overlap_of_the_atoms'_spins": 0.71, "shells_with_the_same_sign_of_a": "8 of 8", "same_strongest_shell": true, "mean_change_in_the_largest_principal_value_percent": 50}}, "host_crystal": {"space_group": "Fd-3m", "primitive_cell_Å": ["0.0000 1.7799 -1.7799", "-1.7799 -1.7799 0.0000", "0.0000 1.7799 1.7799"], "supercell_matrix": [[-3, 0, 3], [-3, 0, -3], [-3, -6, -3]], "nearest_image_Å": 10.7}, "run_times": ["a rough start in PBEsol or PBEsol+U, an HSE06 relaxation, and the couplings in HSE06 and then in the three other methods, in VASP (214 atoms): 1,786 s on 16 vCPUs (Intel Xeon)."]}